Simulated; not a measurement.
{"title": "On fluorinated α-Al₂O₃(0001), with 10.2 F per nm², one Al atom takes 2 NH₂ in exchange for the surface's halide", "sort": "ligand exchange", "process": "A model of a step in thermal atomic layer etching. Materials and reagents are varied systematically, so this pair needn't be a known or workable etch.", "surface": "fluorinated α-Al₂O₃(0001), with 10.2 F per nm². The reacting atom is one of the top Al atoms, chosen for its bonds to F. As prepared it has 2 O and 2 F as neighbours, of which 1 F is terminal. But the starting surface here is a rebuilt form that a search found, 0.97 eV below the prepared one in r²SCAN+rVV10, in which the Al atom has moved 5.5 Å and has 3 F and 3 O as neighbours.", "notation": "Each energy is that of its equation's right side less the left, so it's negative where energy is released. What isn't in square brackets is a gas.", "series": [{"series": "On fluorides and fluorinated surfaces, a metal atom takes 2 NH₂ in exchange for the surface's halide", "what_changes": "the surface", "here": "fluorinated α-Al₂O₃(0001), with 10.2 F per nm²"}, {"series": "On fluorinated α-Al₂O₃(0001), with 10.2 F per nm², one Al atom takes 2 of an anionic ligand in exchange for the surface's halide", "what_changes": "the ligand", "here": "NH₂"}, {"series": "On fluorinated α-Al₂O₃(0001), with 10.2 F per nm², one Al atom takes one NH₂ after another", "what_changes": "their number", "here": 2}], "method": {"slab": "The slab was cut from the bulk crystal, with 4 Al–O₃–Al layers, of which the lowest is held. Some of the top layer's O were each exchanged for two F, at places that were sought with the learned potential PET-MAD and ranked in r²SCAN+rVV10. Its back has the same ending, which is held too. For this record DFT relaxed all but the 42 held atoms of the slab's 154 (Al₅₆O₇₀F₂₈), in a periodic cell of 12.58 by 12.58 Å at 120° (1.37 nm²) that is 30 Å high.", "dft": "Plane-wave PAW DFT in our DFT code, with a cutoff of 570 eV (around which the plane waves fade out), the Γ point alone, Gaussian smearing of 0.02 eV and a dipole correction. Each gas is one molecule in a box, at the same cutoff. Structures were converged on r²SCAN+rVV10's own forces, to 0.03 eV/Å unless a doubt says otherwise, by our optimiser, in which a learned potential only chooses the next point. Each energy is then a single point with a search for lower electronic states, magnetic ones included. The values in HSE06-D3(BJ), rev-vdW-DF2, RPBE and ωB97M-V are such single points on r²SCAN+rVV10's structures, and not those methods' own minima or saddles. RPBE has no dispersion term, so can put a state that dispersion binds, as it does a large adsorbed molecule, far too high.", "search": "Each changed surface was searched with the potential PET-MAD-S 1.6, learned from r²SCAN without spin, with D3(BJ) added, in 432 to 672 relaxations from random starts, short hot dynamics, ligands placed anew and hops of anions. Only forms in which every ligand is whole and bonded to the reacting atom, and no other metal atom has moved by over 1.6 Å, were counted. Those counts include a deeper search, from new starts and with more moves of anions, for the starting surface, the surface with 1 NH₂ on its Al atom and 1 F fewer, the surface with 2 NH₂ on its Al atom and 2 F fewer and the surface without its Al atom and 3 F. The prepared surface stays the start unless DFT puts another form over 0.1 eV lower. A further search began from a form of the state before that DFT had relaxed. The vacancy was also searched without the limit on moves, which found nothing over 0.1 eV below the given form. More starts were then made from these states' forms and their relatives' (with other ligands, or more or fewer, on this slab or a like one), and most were first relaxed and ranked with a second learned potential. Such a start led DFT to the given form of [the starting surface], [the surface with 1 NH₂ on its Al atom and 1 F fewer] and [the surface without its Al atom and 3 F]. This record's counts and times leave out that ranking, and the starts that weren't kept. Molecules' shapes and spins were searched with the learned potential OrbMol-v2. DFT relaxed the lowest one or few of each, and its own lowest is given. A lower form may exist."}, "known_errors": ["This sort missed our check against the temperatures at which chlorosilanes and TiCl₄ begin to etch fluoride powders, which tests only an order. Over 17 cases, the energy of an atom's whole removal from one flat face in r²SCAN+rVV10 put 28 of 38 like pairs (74%) in the measured order, where the mark was 75% and chance gives 50%. Those cases rest on seven slabs, and no other ligand or sort of surface was tested.", "A search with twice the effort and another seed led DFT to a form of one of the changed surfaces over 0.1 eV lower in 11 of 46 repeated cases (by up to 1.33 eV). Those repeats were made without any deeper search. On halides, slabs with 1.5 to 2.1 times the atoms changed 12 cases' energies by 0.076 eV on average (2.1% of their mean size), and by at most 0.22. VASP, on the same structures and where it found the same total moments, changed 26 cases' energies by 0.035 eV on average (1.3% of their mean size), and by at most 0.18. A finer k-mesh changed 24 cases' energies by 0.007 eV on average (0.2% of their mean size), and by at most 0.08.", "With two or more ligands on the atom, one search alone can miss a far lower form. ", "Molecules and crystals passed our check of the changes between like cases, against measured or tabulated enthalpies, which include the vibrations that these energies lack. r²SCAN+rVV10's mean errors, with their shares of the enthalpies' mean size, were 0.17 eV (5%) for 19 sublimations of halides, 0.10 eV (9%) for 13 gaseous dimers and adducts, 0.31 eV (33%) for 9 gas reactions that each exchange two to four F for Cl (half of it from InF₃ alone) and 0.33 eV (35%) for 4 reactions that form gaseous acetylacetonates. In the first two groups its values mostly lie above the enthalpies. On r²SCAN+rVV10's structures the four shares were 4, 8, 50 and 52% in HSE06-D3(BJ); 11, 10, 39 and 46% in rev-vdW-DF2; 43, 42, 41 and 53% in RPBE; 4, 5, 35 and 24% in ωB97M-V.", "Energies are electronic ones, extrapolated to no smearing, with no zero-point, thermal or entropy terms and no spin–orbit coupling. They hold for this slab and coverage, and the slab's size wasn't varied for this case.", "These are differences between minima. No barrier was calculated, nor any decomposition of the ligands, and each gas is the one written molecule, though some would condense or form larger ones."], "values": [{"quantity": "energy to take up the last ligand from its acid", "definition": "[the surface with 1 NH₂ on its Al atom and 1 F fewer] + NH₃ → [the surface with 2 NH₂ on its Al atom and 2 F fewer] + HF", "eV": {"r²SCAN+rVV10": 0.36, "HSE06-D3(BJ)": 0.21, "rev-vdW-DF2": 0.3, "RPBE": 0.41, "ωB97M-V": 0.3}, "agreement": "The 4 methods with dispersion agree on the sign, and span 0.15 eV, or 42% of r²SCAN+rVV10's value. RPBE, without dispersion, has the same sign as r²SCAN+rVV10."}, {"quantity": "energy for the atom to leave with its ligands", "definition": "[the surface with 2 NH₂ on its Al atom and 2 F fewer] → [the surface without its Al atom and 3 F] + AlF(NH₂)₂", "eV": {"r²SCAN+rVV10": 5.9, "HSE06-D3(BJ)": 5.9, "rev-vdW-DF2": 5.38, "RPBE": 4.19, "ωB97M-V": 5.77}, "agreement": "The 4 methods with dispersion agree on the sign, and span 0.52 eV, or 9% of r²SCAN+rVV10's value. RPBE, without dispersion, has the same sign as r²SCAN+rVV10."}, {"quantity": "energy for the atom to leave as its plain halide", "definition": "[the starting surface] → [the surface without its Al atom and 3 F] + AlF₃", "eV": {"r²SCAN+rVV10": 4.46, "HSE06-D3(BJ)": 4.29, "rev-vdW-DF2": 3.89, "RPBE": 2.86, "ωB97M-V": 4.3}, "agreement": "The 4 methods with dispersion agree on the sign, and span 0.57 eV, or 13% of r²SCAN+rVV10's value. RPBE, without dispersion, has the same sign as r²SCAN+rVV10."}, {"quantity": "energy of the whole removal from this site", "definition": "[the starting surface] + 2 NH₃ → [the surface without its Al atom and 3 F] + AlF(NH₂)₂ + 2 HF", "eV": {"r²SCAN+rVV10": 6.35, "HSE06-D3(BJ)": 6.05, "rev-vdW-DF2": 5.71, "RPBE": 4.72, "ωB97M-V": 6.11}, "agreement": "The 4 methods with dispersion agree on the sign, and span 0.64 eV, or 10% of r²SCAN+rVV10's value. RPBE, without dispersion, has the same sign as r²SCAN+rVV10."}], "states": {"about": "All of these are r²SCAN+rVV10's, unless a key names another method. An atom's number is its place in the cell, and a bonded neighbour is any atom within about 1.3 times the sum of the covalent radii. A slab's gap and edges are those of the whole thin slab at its k-points, surface states and underside included, so they aren't the material's own. Where a molecule has no bound empty level, its LUMO is a state of its box. The dipole is the whole cell's, and is positive where its positive end is on top. Numbers differ from state to state. Positions are those of the reacting atom, its ligands and their bonded neighbours, or of the atoms around a vacancy, with the vacuum along +z.", "each": [{"state": "the starting surface", "formula": "Al₅₆O₇₀F₂₈", "other_starts_relaxed_by_dft_lie_higher_by_eV": [0.2, 0.27, 0.4, 0.97], "bonded_neighbours_Å": {"Al144": "F136 1.73, F149 1.85, F150 1.91, O127 1.89, O125 1.92, O121 1.93"}, "bonds_that_tie_it_to_the_surface_Å": {"Al144": [1.73, 1.85, 1.89, 1.91, 1.92, 1.93]}, "bader_charges_e": {"Al144": 2.62}, "gap_eV": {"r²SCAN+rVV10": 5.84, "HSE06-D3(BJ)": 6.89}, "band_edges_from_the_vacuum_eV": {"r²SCAN+rVV10": {"highest_filled": -8.89, "lowest_empty": -3.05}, "HSE06-D3(BJ)": {"highest_filled": -9.8, "lowest_empty": -2.9}}, "dipole_e_Å": 0.89, "positions_Å": "O121 10.51 3.51 14.92; O125 9.64 1.13 14.73; O127 12.09 1.51 14.76; F136 9.49 2.67 16.96; Al144 10.77 1.96 16.04; F149 10.54 0.27 16.77; F150 12.40 2.51 16.88"}, {"state": "the surface with 1 NH₂ on its Al atom and 1 F fewer", "formula": "Al₅₆NH₂O₇₀F₂₇", "other_starts_relaxed_by_dft_lie_higher_by_eV": [0.15, 0.38, 0.38, 0.38, 0.38, 1.78, 1.78, 1.79, 2.02], "bonded_neighbours_Å": {"Al144": "F136 1.74, F149 1.88, O127 1.91, O121 1.94, O125 1.94, N154 2.00"}, "bonds_that_tie_it_to_the_surface_Å": {"Al144": [1.74, 1.88, 1.91, 1.94, 1.94]}, "ligands'_bonds_to_metal_atoms_Å": ["NH₂: N154–Al144 2.00, N154–Al145 1.90"], "rise_from_its_starting_place_Å": 0.03, "bader_charges_e": {"Al144": 2.6, "N154": -1.62, "sum over the ligands": -0.78}, "gap_eV": {"r²SCAN+rVV10": 5.98, "HSE06-D3(BJ)": 6.99}, "dipole_e_Å": 1.31}, {"state": "the surface with 2 NH₂ on its Al atom and 2 F fewer", "formula": "Al₅₆N₂H₄O₇₀F₂₆", "other_starts_relaxed_by_dft_lie_higher_by_eV": [0.25, 0.37, 2.67], "bonded_neighbours_Å": {"Al144": "F151 1.76, O127 1.91, O125 1.96, O121 1.99, N153 1.99, N156 2.03"}, "bonds_that_tie_it_to_the_surface_Å": {"Al144": [1.76, 1.91, 1.96, 1.99]}, "ligands'_bonds_to_metal_atoms_Å": ["NH₂: N153–Al143 1.90, N153–Al144 1.99", "NH₂: N156–Al144 2.03, N156–Al145 1.89"], "rise_from_its_starting_place_Å": 0.08, "bader_charges_e": {"Al144": 2.58, "N153": -1.61, "N156": -1.61, "sum over the ligands": -1.59}, "gap_eV": {"r²SCAN+rVV10": 5.94, "HSE06-D3(BJ)": 6.9}, "band_edges_from_the_vacuum_eV": {"r²SCAN+rVV10": {"highest_filled": -7.94, "lowest_empty": -2.01}, "HSE06-D3(BJ)": {"highest_filled": -8.82, "lowest_empty": -1.92}}, "dipole_e_Å": 1.66, "positions_Å": "O121 10.52 3.51 14.94; O125 9.64 1.13 14.74; O127 12.11 1.51 14.78; Al143 9.89 -0.57 15.32; Al144 10.80 1.93 16.11; Al145 13.47 2.44 15.45; F151 9.43 2.64 16.95; N153 10.52 0.15 16.97; H154 9.87 0.26 17.74; H155 11.30 -0.40 17.32; N156 12.47 2.59 17.06; H157 12.73 1.98 17.83; H158 12.41 3.52 17.47"}, {"state": "NH₃", "formula": "NH₃", "bonded_neighbours_Å": {"H1": "N2 1.01"}, "bader_charges_e": {"H1": 0.35, "N2": -1.05}}, {"state": "HF", "formula": "HF", "bonded_neighbours_Å": {"H1": "F2 0.92"}, "bader_charges_e": {"H1": 0.72, "F2": -0.72}}, {"state": "the surface without its Al atom and 3 F", "formula": "Al₅₅O₇₀F₂₅", "other_starts_relaxed_by_dft_lie_higher_by_eV": [0.55, 0.56, 0.66, 0.76, 0.76, 0.93], "bonded_neighbours_Å": {"O125": "Al143 1.69, Al119 1.81, Al106 1.92", "O127": "Al144 1.74, Al113 1.78, Al106 1.87", "O121": "Al141 1.74, Al117 1.78, Al106 1.86", "Al141": "F147 1.64, F134 1.88, O133 1.74, O121 1.74", "Al143": "O125 1.69, O120 1.70, O129 1.71", "F148": "Al144 1.64", "Al119": "O133 1.77, O125 1.81, O88 1.90, O101 1.94, O98 2.00, F136 1.81", "F136": "Al119 1.81, Al110 1.83"}, "gap_eV": {"r²SCAN+rVV10": 5.66, "HSE06-D3(BJ)": 6.65}, "dipole_e_Å": 0.97, "positions_Å": "Al119 8.04 1.61 13.92; O121 10.47 3.60 14.77; O125 9.54 1.13 14.81; O127 12.18 1.55 14.78; F136 6.96 0.37 14.67; Al141 8.96 3.99 15.53; Al143 9.84 -0.53 15.00; F148 13.44 2.67 17.14"}, {"state": "AlF(NH₂)₂", "formula": "AlN₂H₄F", "bonded_neighbours_Å": {"Al1": "F2 1.65, N3 1.76, N6 1.76"}, "bader_charges_e": {"Al1": 2.52, "F2": -0.89, "N3": -1.59, "N6": -1.59}, "homo_lumo_gap_eV": {"r²SCAN+rVV10": 5.32, "HSE06-D3(BJ)": 5.86}, "positions_Å": "Al1 8.04 7.89 7.78; F2 8.21 7.36 6.23; N3 6.87 7.07 8.81; H4 6.66 7.29 9.76; H5 6.29 6.30 8.50; N6 9.03 9.23 8.32; H7 9.70 9.70 7.74; H8 9.02 9.64 9.23"}, {"state": "AlF₃", "formula": "AlF₃", "bonded_neighbours_Å": {"Al1": "F4 1.63, F3 1.63, F2 1.63"}, "bader_charges_e": {"Al1": 2.6, "F4": -0.87}}]}, "run_times": ["r²SCAN+rVV10 relaxation in our DFT code, with the learned potential PET-MAD choosing the steps, 35 runs (150 to 158 atoms): 42 to 509 s each on 16 vCPUs (AMD EPYC, AMD EPYC 9755, Intel Xeon, Intel Xeon 6975P-C).", "r²SCAN+rVV10 single point in our DFT code, with a search for lower electronic states, 34 runs (150 to 158 atoms): 54 to 229 s each on 16 vCPUs (AMD EPYC, AMD EPYC 9755, Intel Xeon, Intel Xeon 6975P-C).", "search for low forms with the learned potential PET-MAD and D3(BJ), 12 runs (150 to 158 atoms): 808 to 7,473 s each on 16 vCPUs (AMD EPYC, Intel Xeon).", "search for low forms with the learned potential PET-MAD and D3(BJ), 2 runs (154 atoms): 2,964 to 3,187 s each on 32 vCPUs (AMD EPYC, Intel Xeon).", "rev-vdW-DF2 single point in our DFT code, with a search for lower electronic states, 5 runs (150 to 158 atoms): 95 to 110 s each on 16 vCPUs (AMD EPYC 9755, Intel Xeon 6975P-C).", "RPBE single point in our DFT code, with a search for lower electronic states, 5 runs (150 to 158 atoms): 48 to 79 s each on 16 vCPUs (AMD EPYC 9755, Intel Xeon 6975P-C).", "HSE06-D3(BJ) single point in our DFT code, with a search for lower electronic states, 5 runs (150 to 158 atoms): 13 to 21 s each on one H100.", "ωB97M-V single point in our DFT code, with a search for lower electronic states, 5 runs (150 to 158 atoms): 30 to 38 s each on one H100.", "search for a molecule's low forms with the learned potential OrbMol-v2, 4 runs (2 to 8 atoms): 16 to 31 s each on 8 vCPUs (AMD EPYC, Intel Xeon).", "r²SCAN+rVV10 relaxation of a molecule in our DFT code, with the learned potential OrbMol-v2 choosing the steps, 4 runs (2 to 8 atoms): 12 to 25 s each on 16 vCPUs (AMD EPYC, Intel Xeon).", "r²SCAN+rVV10 single point of a molecule in our DFT code, with a search for lower electronic states, 4 runs (2 to 8 atoms): 29 to 81 s each on 8 vCPUs (AMD EPYC, Intel Xeon).", "rev-vdW-DF2 single point of a molecule in our DFT code, with a search for lower electronic states, 4 runs (2 to 8 atoms): 18 to 50 s each on 8 vCPUs (AMD EPYC, Intel Xeon).", "RPBE single point of a molecule in our DFT code, with a search for lower electronic states, 4 runs (2 to 8 atoms): 9 to 29 s each on 8 vCPUs (AMD EPYC, Intel Xeon).", "HSE06-D3(BJ) single point of a molecule in our DFT code, with a search for lower electronic states, 4 runs (2 to 8 atoms): 19 to 60 s each on 8 vCPUs (AMD EPYC, Intel Xeon).", "ωB97M-V single point of a molecule in our DFT code, with a search for lower electronic states, 4 runs (2 to 8 atoms): 63 to 488 s each on 8 vCPUs (AMD EPYC, Intel Xeon)."]}